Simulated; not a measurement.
{"formula": "BiTeCl", "space_group": "P6_3mc", "property": "the gap's shift by zero-point motion and by warming, and its slope", "method": {"name": "the gap with temperature, starting from the crystal as relaxed in r²SCAN+rVV10", "program": "VASP 6.6.1; our DFT code; the learned potential PET-OMAD", "settings": {"functional": "r2SCAN"}, "run_in": "r²SCAN", "in_general": "Second-order perturbation theory (Allen, Heine and Cardona, non-adiabatic) shifts the ground state's band edges by PBEsol's or r²SCAN's harmonic phonons, corrected for long polar waves. Thermal expansion comes from a learned potential, which relaxes the crystal itself, and its effect from the ground state's method. Anharmonicity, spin–orbit coupling and excitons are omitted. PBE's zero-point shifts mostly lie within 25% of measured ones (Miglio and others, 2020), and slopes are usually too gentle. A run that names no functional takes r²SCAN where the tool allows that for the crystal, and otherwise PBEsol. In our tests on 15 crystals, r²SCAN's zero-point shifts were 40% over measured ones at the median. PBEsol's shifts are ABINIT's or Quantum ESPRESSO 7.5's, with our own pseudopotentials. r²SCAN's are VASP's, from displaced supercells. Our scripts join the sums and work out α, the expansion, supercells' force constants and, outside ABINIT, the longest waves."}, "caution": "Some of these results are doubtful; see the notes after them.", "values": {"zero-point_shift_of_the_gap_with_r²SCAN's_phonons_in_meV": null, "shift_of_the_gap_at_300_K_from_the_static_crystal's_with_r²SCAN's_phonons_in_meV": null, "change_of_the_gap_with_temperature_near_300_K_with_r²SCAN's_phonons_in_meV/K": null, "change_of_the_gap_with_temperature_near_300_K_at_a_fixed_lattice_with_r²SCAN's_phonons_in_meV/K": null, "zero-point_shift_of_the_gap_at_a_fixed_lattice_with_r²SCAN's_phonons_in_meV": null, "shift_of_the_gap_at_300_K_at_a_fixed_lattice_with_r²SCAN's_phonons_in_meV": null, "band_gap_at_300_K_with_r²SCAN's_phonons_in_eV": null, "Fröhlich_coupling_α_of_the_more_strongly_coupled_carrier_with_r²SCAN's_phonons": null}, "structure": {"cell": {"a": 4.257, "c": 12.628}, "sites": [["Bi", "2b", "1/3", "2/3", 0], ["Te", "2b", "1/3", "2/3", 0.3619], ["Cl", "2a", 0, 0, 0.1324]], "relaxed_in": "r²SCAN+rVV10", "starting_structure": "a calculated one from the Materials Project"}, "notes_on_the_results": {"notes": ["The gap with temperature, by the non-adiabatic theory of Allen, Heine and Cardona in VASP, with r²SCAN's electrons and harmonic phonons in the ground state's own cell: not settled. The phonons were calculated in one supercell, of 54 atoms and with one wave vector for its electrons, and interpolated to a mesh of 18×18×6, with a correction for longer polar waves. Halving that mesh moves the shifts at 0 and 300 K by 57 and 54 meV, and the slope by 0.01 meV/K, which is too much to trust them. What was calculated follows, but may be far off, and counts as no value. Between the ground state's band edges this calculation has a gap of 1.52 eV.", "At a fixed lattice, zero-point motion moves the valence edge (at a point near k = (0.03, 0.02, 0)) by +15 meV and the conduction edge (at Γ) by −34, and so the gap by −49. At 300 K these are +47, −76 and −123 meV.", "For comparison, the long-range field of polar phonons alone would bind a hole by 39 meV (α = 2, with ⟨√m⟩² = 0.98 electron masses), and an electron by 20 meV (α = 0.98, with ⟨√m⟩² = 0.24 electron masses). That is Fröhlich's αħω, with ε∞ = 8.3, ε₀ = 24.2 and a mean polar phonon of 20 meV. The Born charges and ε∞ are by perturbation theory in our DFT code, with r²SCAN.", "The phonons' mean energy is 13 meV. The atoms' root mean square displacements along one axis at 0 and 300 K are, in pm: Cl 6.6 and 15.2; Te 4.2 and 12.5; Bi 3.9 and 12.7.", "The thermal expansion is left out, since in the learned potential PET-OMAD, which relaxes the structure in place of DFT, some modes change so steeply with strain that the approximation fails by 300 K, as it does near a soft mode or in a very anharmonic crystal. Taken at face value it gives a mean linear coefficient of 92.4 × 10⁻⁶/K. Any expansion would have been doubtful here, as the learned potential that gives it has no dispersion, which layers, chains and molecules need.", "Without the expansion there are no totals. At a fixed lattice, the gap changes by −0.331 meV/K near 300 K. None of these shifts is settled.", "The phonons were calculated in one supercell, of 54 atoms and with one wave vector for its electrons, and interpolated to a mesh of 18×18×6, with a correction for longer polar waves. Halving that mesh moves the shifts at 0 and 300 K by 57 and 54 meV, and the slope by 0.01 meV/K, which is too much to trust them. The sum's broadening, of 20 meV, makes the polar phonons' part of the slope a tenth or two too steep. The interpolation has the atoms' dipoles but not their quadrupoles, which overstates the piezoelectric coupling to sound, and can steepen the gap's fall by a few hundredths of a meV/K. The valence edge's shift was taken 0.09 Å⁻¹ from it, at the nearest point that the sums' meshes hold, which makes it less sure. Spin–orbit coupling is left out, which with Te and Bi can change an edge and its shift."]}, "run_times": {"this_calculation": ["Our DFT code, r²SCAN single point (6 atoms, 147 k-points): 5 s on 4 vCPUs (AMD EPYC).", "Our DFT code, r²SCAN DFPT permittivity and Born charges with their ground state (6 atoms, 147 k-points, further k-points of its own for the field's response): 1.9 min on 4 vCPUs (AMD EPYC).", "The learned potential PET-OMAD, relaxation, and quasi-harmonic phonons in supercells (6-atom unit cell): 54 s on 4 vCPUs (AMD EPYC).", "Our DFT code, r²SCAN+rVV10 single point with band energies (6 atoms, 54 k-points, bands at 1 k-point): 12 s on 4 vCPUs (Intel Xeon)."]}}